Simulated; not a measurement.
{"formula": "Mn3Sn", "space_group": "Pmmn", "property": "electric field gradients and quadrupole couplings", "method": {"name": "r²SCAN", "program": "dft", "known_error": "In our tests on 74 crystals, none a known magnet or with a U, 83 quadrupole couplings lay typically 10% from the measured ones, but small ones can be far off, and in four salts with nearly degenerate d orbitals Fe's Mössbauer splittings were mostly 1.6 to 3 times too large."}, "notes": ["The gradients are for atoms at rest. Vzz is the tensor's principal value of largest size. A coupling is the size of eQVzz/h, for the isotope's tabulated quadrupole moment Q (Stone, IAEA, INDC(NDS)-0833, 2021). A site's number counts its element's sites in the structure's order.", "Spin–orbit coupling is left out, which can move the gradients at and beside Sn. In our tests it moved some heavy elements' by next to nothing, and Bi's in Bi₂Se₃ by over half.", "The gradients are those of the magnetic state, whose order, uneven filling of the orbitals or slight distortion can give a site a gradient or an asymmetry that the structure's symmetry forbids. Where it makes a site's atoms differ, the largest is given. An NQR line leaves out the hyperfine field of that order, which would split it.", "The remaining notes are on the crystal's structure and ground state.", "r²SCAN can give a metal moments that are too large, or that the real one lacks, and can choose the wrong order.", "r²SCAN's large moments on Mn made several metals' volumes over 5% too large in our tests."], "caution": "Some of these results are doubtful; see the notes after them.", "values": {"sites": {"Mn1": {"Vzz_1e21_V_per_m2": 1.26, "asymmetry": 0.99, "isotope": "55Mn", "quadrupole_coupling_size_MHz": 10.0, "highest_NQR_line_MHz": 2.66}, "Mn2": {"Vzz_1e21_V_per_m2": -2.46, "asymmetry": 0.37, "Vzz_axis": "along b (towards a neighbouring Mn)", "isotope": "55Mn", "quadrupole_coupling_size_MHz": 19.6, "highest_NQR_line_MHz": 5.73}, "Sn": {"Vzz_1e21_V_per_m2": -3.63, "asymmetry": 0.17}}}, "structure": {"origin_choice": 2, "cell": {"a": 4.68, "b": 5.731, "c": 4.84}, "sites": [["Mn", "2a", 0.25, 0.25, 0.1975], ["Mn", "4e", 0.25, 0.0012, 0.6795], ["Sn", "2b", 0.25, 0.75, 0.1831]], "relaxed_in": "r²SCAN", "starting_structure": "a guess, made by putting other elements into another crystal's structure, and relaxing or resizing it with learned potentials"}, "ground_state": {"method": "r²SCAN", "program": "dft", "energy_above_hull_meV_per_atom": 12, "magnetic_order": "ferrimagnetic", "kind_of_order_is_decided_in_this_method": false}, "notes_on_the_results": {"notes": ["By Löwdin's projections, Mn1's d orbitals hold 5.53 electrons, and dxy + dx²−y² − (dxz + dyz)/2 − dz² is +0.03, with z along the axis of Vzz; Mn2's d orbitals hold 5.73 electrons, and dxy + dx²−y² − (dxz + dyz)/2 − dz² is −0.13, with z along the axis of Vzz. These counts move charge from anions to cations, so they compare only between sites with like neighbours, and to about 0.03 electron. A positive imbalance makes Vzz more positive, but uneven p orbitals, which aren't counted, often outweigh it.", "At Sn, a coarser mesh of k-points may change the gradient by up to a quarter, or by 0.04 × 10²¹ V/m² where it is small.", "Where the asymmetry is near 1, Vzz's sign and axis say little.", "The remaining notes are on the crystal's structure and ground state.", "The crystal lies 12 meV per atom above another structure of this formula, one built by analogy with a form of Ni₃Sn, in space group Pm-3m.", "The magnetic order is undecided, since the lowest states are too close to rank with confidence."]}, "run_times": {"this_property": ["r²SCAN single point with electric field gradients, 2 runs (8 atoms, spin-polarised): 52 s (1,440 k-points) and 1.8 min (2,880 k-points) on 16 vCPUs (AMD EPYC).", "r²SCAN single point (8 atoms, 768 k-points, spin-polarised): 45 s on 16 vCPUs (AMD EPYC).", "Together these used 55 vCPU-minutes."]}}